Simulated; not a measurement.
{"formula": "La2Ni4AlGe3", "space_group": "P-4m2", "property": "optical response and colour of a metal", "method": {"name": "r²SCAN", "program": "dft", "known_error": "In our tests on 21 metals, its reflectance near 633 nm missed the measured one by 4 percentage points in the median, but by 19 to 28 in copper, TiN and AuAl₂, and in an earlier test by 38 in VN."}, "notes": ["The spectrum is that of independent particles, without local fields or spin–orbit coupling. The free electrons' damping isn't calculated, but taken as 0.1 eV. The transitions between bands are smeared by 0.1 eV, and their lifetimes, which would smooth peaks and dips, are left out.", "A reflectance is a flat surface's at normal incidence, and the colour is that of its mirror reflection in daylight. They and ε are means over polarisations. The film is free-standing and has that mean ε, and the sunlight is AM1.5G. The sphere is far smaller than the wavelength, and a value for a range is a mean over photon energy.", "r²SCAN misplaces the f levels of La, so the transitions from or to them are unreliable.", "The lowest plasmon is taken as the first energy at which ε₁ rises through zero with an ε₂ under 2, or under 5 if that zero is sharp. The strongest peak of energy loss can lie far higher. Over 8 eV ε₁ often grazes zero, so the plasmon can be many eV wide, and another zero could have counted. Its energy hasn't been tested against measurement."], "structure": {"cell": {"a": 4.161, "c": 9.884}, "sites": [["La", "2g", 0, 0.5, 0.2468], ["Ni", "1a", 0, 0, 0], ["Ni", "1b", 0.5, 0.5, 0], ["Ni", "2g", 0, 0.5, 0.6299], ["Al", "1c", 0.5, 0.5, 0.5], ["Ge", "1d", 0, 0, 0.5], ["Ge", "2g", 0, 0.5, 0.8767]], "relaxed_in": "r²SCAN", "starting_structure": "a calculated one from the Alexandria database"}, "values": {"unscreened_plasma_energy_of_free_electrons_eV": 3.9, "least_unscreened_plasma_energy_over_polarisations_eV": 2.64, "polarisation_of_plasmon_and_onset": "across c", "lowest_plasmon_eV": 15.01, "interband_onset_eV": null, "reflectance_percent": {"450 nm": 41, "550 nm": 46, "633 nm": 50, "650 nm": 51}, "permittivity_at_633_nm": {"ε1": -1.5, "ε2": 14}, "interband_ε2": {"0.5 eV": 83, "0.75 eV": 37, "1 eV": 23, "1.25 eV": 16, "1.5 eV": 15, "2 eV": 14, "3 eV": 11, "5 eV": 8.7}, "plasmonic_quality_−ε1/ε2_at_633_nm": 0.11, "colour_CIELAB": {"L*": 74, "a*": 0, "b*": 6, "C*": 6}, "sunlight_absorbed_by_an_opaque_piece_percent": 43, "daylight_through_a_10_nm_film_percent": 34, "width_of_hyperbolic_range_eV": 0.0, "absorption_of_a_small_sphere_in_water_um2_per_um3": {"400 to 700 nm": 20, "700 to 1350 nm": 7.7}, "mean_interband_ε2_from_800_to_2500_nm": 29}, "ground_state": {"method": "r²SCAN", "program": "dft", "energy_above_hull_meV_per_atom": 28, "magnetic_order": "none"}, "notes_on_the_results": {"notes": ["The free electrons' plasma energy is 3.90 eV (4.4 across c and 2.6 along c). The plasmon is given for light polarised across c, where the crystal conducts best. That polarisation's ε₁ first rises through zero at 2.75 eV, but with an ε₂ of 9.8 that is too damped to count as a plasmon. The lowest zero that is sharp, or has little loss, is the plasmon at 15.01 eV.", "For light polarised across c, the ε₂ of the transitions between bands is already over 1 at 0.3 eV, the lowest energy that is looked at, so no onset is given. A clear window, in which it stays under 1 just above the plasmon, is looked for only where the plasmon lies under 5 eV.", "At 633 nm, depending on the polarisation, it reflects 52% across c and 45% along c, a contrast of 7 points.", "The absorption of a small sphere of it in water has no strong, clear peak between 0.5 and 5 eV, but rises to 52 μm² per μm³ by 5 eV. The sphere's plasmon needs ε₁ near −3.5 and a small ε₂.", "From 2.09 eV to 2.74 eV, ε₁ is negative for one polarisation and positive for another, and that is the widest of several such stretches. But to count as hyperbolic it has to be larger in size than ε₂ in both, and no such range is 0.05 eV wide. Within that stretch it comes nearest at 2.36 eV, where ε is −2.9 + 12i across c and 3.5 + 9.3i along c."]}, "run_times": {"this_property": ["r²SCAN single point with independent-particle optics (10 atoms, 384 k-points, 192-point k-mesh for the optics, 168 bands, k·p interpolation between the k-points): 2.1 min on 4 vCPUs (AMD EPYC)."]}}